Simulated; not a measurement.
{"formula": "Ta3GaN", "space_group": "Cmcm", "property": "orbital make-up of the electronic states", "method": {"name": "r²SCAN, with Löwdin's projections of the states", "program": "our DFT code", "known_error": "In our tests on 61 crystals, our DFT code and VASP agreed within 0.05 eV on a centre and 1 point on a share nine times in ten, but another choice of orbitals often changes a share by 10 to 60% of itself, and typically moves a centre by 0.1 eV, or by 0.3 for an early metal's d and 0.7 for a metal's p."}, "notes": ["Our DFT code projects the states on free atoms' orbitals, made orthogonal by Löwdin's method, and our own script averages over energy, so counts and shares are approximate.", "A shell's centre is the mean energy of the middle 80% of its filled states, over all its element's atoms, and its marks are the means around their 10% and 90% points. Its count includes its share of the bonds, so a formally empty shell has one too.", "What a shell has below the lowest energy that is counted, as in the 2s bands of N, O and F, is left out, so its count can be short.", "Energies are from the Fermi level, and states are counted down to −12 eV, or −17 for Ga 4s. A shell may have gaps between its marks, so its centre is a mean and needn't be a level. Weight in a distant band can pull a mark far out, and the centre too.", "Densities of states are of both spins, and are converged to about 5%, except beside narrow peaks and in dips. Those at the Fermi level are averaged over about 0.1 eV, so beside a steep edge they take in its tail.", "The rest of the states lies in shells that aren't named, such as most elements' outer s, or in no orbital, as between the atoms. Most metals' empty p shells aren't projected on, so their neighbours' counts and shares take in part of that weight.", "These states are calculated without spin–orbit coupling, which would split Ta 5d."], "values": {"filled_shells": {"Ta 5d": {"electrons_per_atom": 3.8, "centre_eV": -3.07, "lower_mark_eV": -7.2, "upper_mark_eV": -0.7}, "Ga 4s": {"electrons_per_atom": 1.1, "centre_eV": -7.98, "lower_mark_eV": -9.6, "upper_mark_eV": -4.5}, "Ga 4p": {"electrons_per_atom": 2.4, "centre_eV": -3.59, "lower_mark_eV": -6.7, "upper_mark_eV": -1.6}, "N 2p": {"electrons_per_atom": 4.0, "centre_eV": -6.7, "lower_mark_eV": -8.1, "upper_mark_eV": -4.3}}, "states_at_the_fermi_level_per_eV_per_atom": 0.38, "mean_states_per_eV_per_atom_in_ranges_from_the_fermi_level": {"−1.5 to 0 eV": 0.41, "−0.3 to 0 eV": 0.4, "0 to 0.3 eV": 0.38, "0 to 1.5 eV": 0.48}, "shares_at_the_fermi_level_percent": {"Ta 5d": 85, "Ga 4p": 5, "N 2p": 5, "Ga 4s": 1, "the rest": 4}, "states_at_the_fermi_level_per_eV_per_atom_of_its_element": {"Ta 5d": 0.54, "Ga 4s": 0.01, "Ga 4p": 0.1, "N 2p": 0.093}}, "structure": {"cell": {"a": 3.272, "b": 10.545, "c": 8.267}, "sites": [["Ta", "4c", 0, 0.0465, 0.25], ["Ta", "8f", 0, 0.3644, 0.0505], ["Ga", "4c", 0, 0.7428, 0.25], ["N", "4a", 0, 0, 0]], "relaxed_in": "r²SCAN", "starting_structure": "a calculated one from the Alexandria database"}, "ground_state": {"method": "r²SCAN", "program": "our DFT code", "energy_above_hull_meV_per_atom": 48, "magnetic_order": "none"}, "notes_on_the_results": {"notes": ["Within 1.5 eV of the Fermi level the density of states, per eV and atom and averaged over about 0.1 eV, is highest (0.74) at +1.40 eV. Within 1.5 eV of the Fermi level it is lowest (0.32) at +0.45 eV."]}, "run_times": {"this_property": ["Our DFT code, r²SCAN single point with density of states (10 atoms, 605 k-points, 3,528-point k-mesh for the density of states): 32 s on 16 vCPUs (AMD EPYC)."]}}